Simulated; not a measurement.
{"material": "amorphous Hf₇₃Al₂₇ oxide", "nominal_atomic_percent": {"Al": 9.42, "Hf": 25.48, "O": 65.1}, "how_its_cells_were_made": "The learned potential PET-MAD-S 1.6 cooled 6 melts of about 102 atoms (starting temperature 4000 to 4500 K) at 88 to 98 K/ps, with its pressure corrected to DFT's, to 45% of their starting temperature, and then to 300 K in a few ps. VASP, in r²SCAN+rVV10 without spin, then relaxed each glass's atoms and volume at 0 K. Springs kept the hot anions from pairing. So fast a quench leaves more disorder than a real glass has, and the composition may really crystallise or unmix.", "cell": "Number 2 of 6. One cell's values scatter about the glass's.", "atoms_in_the_cell": {"Al": 10, "Hf": 26, "O": 67}, "structure": {"method": "A learned potential's quench, last relaxed in r²SCAN+rVV10 by our DFT code.", "cubic_cell_side_angstrom": 10.776, "positions_angstrom": {"Al": [[2.39, 1.69, 8.42], [6.91, 10.67, 2.46], [6.89, 2.97, 2.76], [6.97, 0.87, 0.01], [1.55, 8.24, 2.12], [2.15, 10.71, 3.03], [5.13, 8.9, 6.51], [8.6, 6.63, 9.05], [10.37, 9.48, 8.19], [0.74, 2.77, 2.63]], "Hf": [[9.87, 10.19, 3.99], [1.81, 9.17, 5.5], [9.16, 5.08, 3.5], [4.51, 4.24, 5.1], [7.23, 6.31, 1.01], [10.34, 7.03, 6.47], [5.2, 0.54, 8.08], [5.27, 3.3, 9.89], [6.82, 8.81, 9.63], [7.64, 2.4, 5.59], [0.18, 1.87, 5.56], [2.33, 9.14, 9.48], [4.76, 8.61, 1.68], [1.54, 5.28, 4.16], [9.2, 3.79, 0.25], [10.6, 4.15, 8.03], [7.54, 7.85, 4.04], [6.72, 6.01, 6.64], [10.65, 0.46, 0.46], [3.96, 4.69, 1.88], [8.5, 1.47, 8.53], [1.08, 5.74, 0.71], [4.61, 0.8, 4.36], [3.38, 1.01, 0.56], [4.23, 6.26, 10.06], [2.82, 6.46, 6.88]], "O": [[9.85, 10.4, 2.01], [1.94, 4.06, 2.27], [10.52, 2.36, 1.24], [1.36, 7.78, 0.37], [2.96, 10.73, 8.24], [0.48, 10.69, 5.7], [1.89, 1.59, 10.11], [5.67, 7.59, 10.74], [5.55, 5.0, 0.5], [9.2, 1.16, 4.85], [8.16, 3.46, 3.95], [9.42, 8.0, 8.18], [9.5, 8.39, 5.09], [6.52, 1.55, 4.13], [9.07, 5.57, 7.55], [0.93, 8.63, 7.33], [6.65, 9.93, 0.77], [4.74, 5.96, 6.33], [1.54, 7.1, 5.36], [9.53, 0.11, 7.68], [8.26, 7.7, 10.54], [6.97, 7.07, 8.35], [5.38, 10.05, 3.06], [0.91, 9.25, 3.54], [7.01, 10.77, 9.05], [3.56, 5.46, 3.73], [7.04, 1.51, 1.71], [3.51, 1.1, 2.57], [4.92, 4.94, 8.77], [3.06, 8.96, 2.6], [8.57, 6.78, 2.55], [7.73, 4.3, 1.73], [9.39, 2.88, 6.73], [2.56, 4.68, 5.85], [5.17, 1.06, 10.24], [5.36, 3.81, 3.16], [6.43, 4.05, 6.0], [3.95, 2.4, 5.29], [2.74, 5.04, 10.67], [6.17, 7.4, 2.58], [5.29, 9.18, 8.26], [2.93, 10.54, 4.68], [3.06, 7.35, 8.8], [8.14, 5.29, 10.17], [0.94, 1.25, 3.57], [1.15, 6.62, 2.64], [7.84, 6.04, 4.96], [4.08, 2.94, 0.7], [6.39, 7.95, 5.75], [3.73, 9.64, 0.03], [7.91, 9.77, 3.57], [0.94, 5.8, 7.56], [3.8, 6.73, 1.36], [10.38, 5.7, 4.96], [1.16, 2.52, 7.37], [4.08, 2.32, 8.37], [3.51, 8.33, 6.27], [9.8, 2.82, 9.32], [7.19, 2.64, 10.02], [1.66, 10.69, 1.3], [5.2, 10.62, 6.12], [10.24, 4.83, 1.73], [10.7, 5.01, 9.97], [6.81, 1.71, 7.31], [8.8, 0.71, 10.46], [0.45, 9.92, 9.65], [0.24, 3.54, 4.16]]}}, "density": {"method": "The volume that VASP's r²SCAN+rVV10 gave after the learned potential's quench.", "known_error": "It was 4% from the measured density (root mean square) in 45 oxide glasses and dense films.", "g_per_cm3": 7.94}, "thermal_conductivity": {"method": "Calculated by the harmonic theory of Allen and Feldman, in r²SCAN+rVV10 without spin, by our plane-wave PAW DFT code. That relaxed the cell's atoms again at its volume, to 0.003 eV/Å, and found its force constants by perturbation theory, at 500 eV and Γ. They were interpolated to 4×4×4 wavevectors, with the long-ranged forces of the Born charges. A mode's diffusivity sums its couplings to the others by the heat flux, and we gave that sum's delta function a Gaussian's standard deviation of 1.2 meV, which is four spacings of the lower half of the modes. The modes have Bose–Einstein statistics, and the structure is frozen at every temperature. Anharmonicity, the long free paths of sound waves, any electrons' heat and a film's interfaces are left out.", "known_error": "It usually reads low, and it failed its check on films. For about 55 bulk oxide glasses at room temperature, it gave a median 0.8 of the measured value, and 0.65 to 1.1 for eight in ten. About a quarter of those were measured as diffusivities, which we multiplied by our own heat capacities. For 19 oxide and nitride films the median was 0.8 too, but that range was 0.5 to 1.6, and it predicted the changes between one laboratory's films no better than assuming none. In–Zn and In–Ga–Zn oxides read 0.45 to 0.75, and no oxide of Hf or Zr could be checked. Other temperatures are nearly unchecked, and the cold values can be much lower still, as Si₃N₄'s was at 100 K.", "at_300_k_w_per_m_k": 0.807, "along_x_y_and_z_at_300_k_w_per_m_k": [0.777, 0.86, 0.785], "by_temperature_w_per_m_k": {"100 K": 0.388, "150 K": 0.538, "200 K": 0.655, "250 K": 0.743, "300 K": 0.807, "400 K": 0.89, "500 K": 0.937, "600 K": 0.966}}, "dielectric_response": {"method": "Perturbation theory in r²SCAN+rVV10 by our DFT code, on a shifted 2×2×2 mesh, with the ions' part from the harmonic modes at Γ. One soft mode can dominate that part in a cell.", "known_error": "These weren't themselves checked against measurements. In 356 oxide cells both constants were a median 2% above those of a method in VASP, whose static constant erred by about 25% against measured oxides. That one was 1.6 to 1.8 times too high for five of nine films with much La or Zr, and only 0.4 to 0.6 of the four highest measured constants, those of Nb₂O₅, SrTa₂O₆, LaLuO₃ and a bismuth borate.", "electronic_dielectric_constant": 3.94, "static_dielectric_constant": 15.7, "mean_born_charges_e": {"Al": 2.93, "Hf": 4.86, "O": -2.32}}, "run_times": ["r²SCAN+rVV10 relaxation, perturbation theory with a field and Allen–Feldman sums in our DFT code (103 atoms): 875 s on 16 vCPUs (AMD EPYC)."]}